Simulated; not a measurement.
{"material": "amorphous Al₄₄Zr₃₄Hf₂₂ oxide", "family": "amorphous high-κ oxides", "design": {"base": "Al", "second": "Hf", "second_percent": 22, "third": "Zr", "third_percent": 34, "fourth": null, "fourth_percent": 0, "nitrogen": 0}, "nominal_atomic_percent": {"Al": 15.83, "Hf": 7.91, "O": 64.03, "Zr": 12.23}, "method": "One cell of this glass, which learned potentials quenched from the melt and DFT then relaxed. One cell's values scatter about the glass's. Springs kept the hot anions from pairing. So fast a quench leaves more disorder than a real glass has, and the composition may really crystallise or unmix. VASP then calculated the cells in r²SCAN+rVV10 at one k-point, without spin. A cell counts as relaxed if no force is over 0.15 eV/Å. A learned potential proposes how the ions follow a strain or a field, and directions in which it slides are pinned. That can leave one cell's modulus a fifth too high. The moduli are Voigt's averages, an upper bound. Neighbours are counted within 1.32 times the cation's usual distance to its three nearest anions, and their means are over the cations. The mean bond length averages each kind of bond's median. The formation energy is from the elements' crystals and molecules, whose runs had their own cutoff and k-meshes, with no correction. The electrons' responses are plain r²SCAN's. The spectrum is of independent electrons on a finer mesh, with the empty bands raised by HSE06's shift. Tauc's line is fitted where α is 30,000 to 200,000 per cm, and no gap is given where it ends well below the cells' lowest transitions. The index is at 633 nm, from ε∞ in a finite field, with that spectrum's dispersion.", "check_against_measurements": {"summary": "Against measurements on dense films and bulk glasses of oxides and oxynitrides, this method's mean error, and its root-mean-square error in a change, were: density 1% low and 5% (45 cases); Young's modulus 18% low and 21% (29 cases); index 1% high and 3% (34 cases); dielectric constant κ 3% low and 37% (76 cases); Tauc gap 13% low and 23% (31 cases, and 1 with no value). Over amorphous materials of all sorts, they were 1% high and 2% for 50 bond lengths, and 1% high and 13% for 53 coordination numbers. No formation energy or thermal conductivity was compared.", "properties": {"density": {"bar": "met", "least_change_taken_as_resolved": "12%"}, "Young's modulus": {"bar": "missed, with an error in a change of 21% (23% among films), against a bar of 11% and 64% for predicting no change", "least_change_taken_as_resolved": "26%"}, "refractive index": {"bar": "missed, with an error in a change of 4.1% among films, against a bar of 3.5% and 19% for predicting no change", "least_change_taken_as_resolved": "7%"}, "dielectric constant κ": {"bar": "missed, with an error in a change of 37% (45% among films), against a bar of 15% and 90% for predicting no change", "least_change_taken_as_resolved": "57%"}, "Tauc gap": {"bar": "missed, with an error in a change of 23%, against a bar of 9% and 39% for predicting no change", "least_change_taken_as_resolved": "26%"}, "mean bond length": {"bar": "missed, with an error in a change of 2.7% among films, against a bar of 2% and 22% for predicting no change", "least_change_taken_as_resolved": "4%"}, "mean coordination number": {"bar": "missed, with an error in a change of 13% (15% among films), against a bar of 10% and 69% for predicting no change", "least_change_taken_as_resolved": "17%"}}}, "known_limit": "In the comparison with measurements, five of nine films with much La or Zr had a calculated κ of 1.6 to 1.8 times the measured one, though two of LaLuO₃ had a third too little. So a rise in κ that comes from adding either may not be real.", "atoms_in_the_cell": {"Al": 16, "Hf": 8, "O": 64, "Zr": 12}, "density_g_per_cm3": 5.741, "youngs_modulus_gpa": 145.979, "mean_coordination": 5.556, "mean_bond_length_angstrom": 2.0, "formation_energy_ev_per_atom": -3.519, "static_dielectric_constant": 16.518, "refractive_index": 1.982, "tauc_gap_ev": 5.381, "bulk_modulus_gpa": 122.048, "shear_modulus_gpa": 56.118, "electronic_dielectric_constant": 3.823, "hse06_gap_between_levels_at_gamma_ev": 5.343, "failures": [], "structure_from_the_learned_potential": {"cubic_cell_side_angstrom": 10.489, "positions_angstrom": {"Al": [[2.02, 6.412, 3.307], [4.483, 7.407, 2.416], [7.13, 4.232, 6.716], [1.54, 0.881, 5.705], [6.045, 9.59, 6.677], [5.008, 3.146, 8.667], [7.914, 10.02, 8.965], [1.712, 6.924, 7.801], [4.972, 6.412, 7.689], [9.778, 1.557, 10.29], [7.076, 0.313, 4.132], [3.297, 5.126, 9.983], [4.055, 0.787, 7.546], [4.604, 5.441, 4.766], [4.998, 2.469, 5.16], [0.62, 0.921, 2.593]], "Hf": [[9.068, 1.259, 6.64], [5.201, 4.232, 1.979], [0.031, 8.664, 4.969], [7.014, 7.064, 10.468], [2.852, 1.755, 0.481], [2.276, 3.157, 3.666], [4.746, 9.222, 10.061], [0.579, 4.228, 0.934]], "O": [[1.103, 1.127, 10.006], [4.334, 4.824, 8.616], [6.71, 3.737, 8.378], [7.443, 0.125, 7.362], [1.156, 2.536, 1.866], [7.313, 10.441, 2.442], [0.43, 5.666, 7.534], [7.899, 1.793, 10.242], [2.69, 9.255, 9.84], [5.776, 7.796, 6.527], [0.867, 1.697, 4.194], [5.538, 1.16, 4.003], [9.675, 0.921, 1.467], [5.447, 8.017, 1.104], [6.741, 5.273, 0.883], [0.529, 8.071, 8.649], [2.283, 0.353, 2.088], [4.884, 2.28, 6.954], [4.415, 8.734, 3.67], [0.255, 6.252, 1.047], [8.733, 8.094, 3.766], [4.086, 5.491, 0.99], [3.412, 7.153, 7.344], [6.657, 3.362, 5.206], [3.845, 1.769, 9.124], [9.94, 4.205, 4.491], [8.381, 7.541, 1.373], [6.813, 9.965, 10.336], [1.429, 7.875, 6.215], [5.604, 3.045, 0.085], [9.833, 3.345, 10.056], [9.505, 0.405, 8.82], [8.738, 3.234, 6.798], [3.773, 2.671, 2.088], [7.817, 5.614, 3.985], [2.366, 0.248, 7.295], [3.222, 6.547, 4.607], [5.48, 5.344, 6.286], [8.152, 8.266, 8.994], [0.457, 6.972, 3.774], [2.686, 7.505, 2.048], [2.287, 3.728, 10.362], [3.231, 1.673, 4.905], [5.114, 9.991, 8.268], [4.562, 0.342, 0.932], [0.009, 10.302, 6.246], [10.439, 9.87, 3.308], [9.207, 4.307, 2.002], [4.367, 3.847, 4.104], [1.812, 4.843, 2.636], [6.906, 2.898, 2.305], [9.084, 7.969, 6.281], [5.463, 7.334, 9.163], [8.331, 5.733, 9.464], [4.491, 10.158, 5.978], [7.978, 5.823, 6.733], [2.185, 6.393, 9.521], [5.322, 6.061, 3.246], [0.552, 2.102, 6.804], [8.382, 1.387, 4.707], [10.486, 9.096, 0.52], [6.982, 9.402, 5.132], [2.159, 9.796, 4.722], [2.012, 4.14, 5.394]], "Zr": [[8.207, 3.453, 3.853], [6.427, 1.233, 1.04], [1.026, 10.115, 8.662], [1.44, 7.785, 0.374], [9.046, 9.426, 1.955], [7.706, 3.884, 10.192], [0.271, 4.034, 6.272], [7.448, 7.286, 5.249], [9.235, 6.847, 8.017], [3.735, 0.134, 3.503], [9.295, 6.254, 2.709], [3.391, 8.389, 5.662]]}}, "structure_relaxed_by_dft": {"cubic_cell_side_angstrom": 10.479, "positions_angstrom": {"Al": [[2.022, 6.41, 3.296], [4.488, 7.402, 2.421], [7.118, 4.227, 6.71], [1.545, 0.88, 5.695], [6.045, 9.573, 6.666], [5.016, 3.131, 8.665], [7.894, 10.014, 8.95], [1.71, 6.924, 7.792], [4.966, 6.399, 7.686], [9.77, 1.551, 10.27], [7.064, 0.316, 4.13], [3.296, 5.12, 9.975], [4.059, 0.779, 7.539], [4.583, 5.434, 4.773], [4.991, 2.469, 5.156], [0.604, 0.919, 2.591]], "Hf": [[9.064, 1.266, 6.635], [5.198, 4.228, 1.994], [0.027, 8.659, 4.963], [7.007, 7.056, 10.461], [2.839, 1.743, 0.48], [2.268, 3.152, 3.659], [4.735, 9.205, 10.054], [0.583, 4.227, 0.929]], "O": [[1.097, 1.127, 9.98], [4.339, 4.813, 8.613], [6.719, 3.716, 8.374], [7.431, 0.127, 7.342], [1.146, 2.531, 1.86], [7.304, 10.44, 2.441], [0.431, 5.673, 7.518], [7.89, 1.785, 10.23], [2.689, 9.258, 9.826], [5.765, 7.782, 6.519], [0.864, 1.694, 4.19], [5.531, 1.167, 3.996], [9.664, 0.915, 1.456], [5.447, 8.008, 1.105], [6.728, 5.274, 0.896], [0.529, 8.067, 8.659], [2.259, 0.344, 2.079], [4.882, 2.276, 6.949], [4.415, 8.734, 3.661], [0.264, 6.251, 1.063], [8.723, 8.079, 3.752], [4.08, 5.474, 0.997], [3.409, 7.14, 7.333], [6.642, 3.356, 5.2], [3.856, 1.749, 9.122], [9.971, 4.217, 4.452], [8.368, 7.525, 1.377], [6.808, 9.946, 10.336], [1.433, 7.903, 6.234], [5.594, 3.042, 0.094], [9.826, 3.338, 10.043], [9.486, 0.405, 8.804], [8.736, 3.247, 6.744], [3.76, 2.657, 2.094], [7.82, 5.591, 3.994], [2.372, 0.248, 7.279], [3.214, 6.549, 4.599], [5.463, 5.328, 6.287], [8.127, 8.261, 8.977], [0.47, 6.981, 3.778], [2.694, 7.496, 2.037], [2.288, 3.721, 10.348], [3.223, 1.67, 4.902], [5.12, 9.965, 8.262], [4.552, 0.331, 0.945], [0.011, 10.296, 6.251], [10.401, 9.88, 3.319], [9.191, 4.295, 1.981], [4.355, 3.843, 4.098], [1.812, 4.839, 2.629], [6.905, 2.907, 2.303], [9.078, 7.958, 6.271], [5.447, 7.322, 9.16], [8.325, 5.723, 9.462], [4.495, 10.154, 5.973], [7.95, 5.824, 6.738], [2.186, 6.387, 9.511], [5.326, 6.061, 3.263], [0.555, 2.101, 6.793], [8.373, 1.381, 4.703], [10.463, 9.081, 0.525], [6.975, 9.385, 5.115], [2.15, 9.789, 4.712], [2.035, 4.144, 5.398]], "Zr": [[8.219, 3.45, 3.858], [6.42, 1.233, 1.039], [1.014, 10.107, 8.627], [1.438, 7.79, 0.366], [9.018, 9.412, 1.955], [7.709, 3.884, 10.211], [0.291, 4.04, 6.262], [7.432, 7.271, 5.239], [9.222, 6.842, 8.012], [3.728, 0.136, 3.483], [9.299, 6.245, 2.713], [3.39, 8.39, 5.661]]}}, "run_times": ["melt and quench on the learned potential PET-MAD-S 1.6 (with VASP's single points, to correct its pressure), 6 runs (100 to 103 atoms): 6,050 to 7,315 s each on 4 vCPUs (AMD EPYC).", "r²SCAN+rVV10 relaxation in VASP, 6 runs (100 to 103 atoms): 313 to 442 s each on 16 vCPUs (AMD EPYC).", "r²SCAN response to a field in VASP, 4 runs (100 to 103 atoms): 1,290 to 1,827 s each on 16 vCPUs (AMD EPYC).", "r²SCAN+rVV10 force constants in VASP, 4 runs (100 to 103 atoms): 525 to 835 s each on 16 vCPUs (AMD EPYC, Intel Xeon).", "r²SCAN+rVV10 elastic constants in VASP, 6 runs (100 to 103 atoms): 805 to 1,222 s each on 16 vCPUs (AMD EPYC).", "HSE06 levels in VASP, 4 runs (100 to 103 atoms): 169 to 242 s each on 16 vCPUs (AMD EPYC).", "r²SCAN optical spectrum in VASP, 4 runs (100 to 103 atoms): 587 to 1,039 s each on 16 vCPUs (AMD EPYC)."]}